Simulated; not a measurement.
{"formula": "CoC2O4·4H2O", "space_group": "P-1", "property": "orbital make-up of the electronic states", "method": {"name": "r²SCAN+U+rVV10 (U = 2.3 eV on Co), with Löwdin's projections of the states", "program": "our DFT code", "known_error": "In our tests on eleven compounds of Cr to Ni, VASP's U, which acts on other orbitals than our DFT code's, gave the d states 1 to 9 points more of the valence edge, in one made the lowest empty state another band's, and moved the d states' centre up by up to 0.4 eV and the anion's p down by up to 0.6 in the five where those were compared, while another choice of orbitals often changes a share by 10 to 60% of itself."}, "notes": ["Our DFT code projects the states on free atoms' orbitals, made orthogonal by Löwdin's method, and our own script averages over energy, so counts and shares are approximate.", "A shell's centre is the mean energy of the middle 80% of its filled states, over all its element's atoms, and its marks are the means around their 10% and 90% points. Its count includes its share of the bonds, so a formally empty shell has one too.", "Energies are from the valence-band top, and states are counted down to −12 eV. A shell may have gaps between its marks, so its centre is a mean and needn't be a level. Weight in a distant band can pull a mark far out, and the centre too.", "The U lowers the filled states of the shell that it acts on and raises the empty ones, so these figures depend on its size.", "The shares of the highest filled and the lowest empty state are means over any states that are degenerate with them. Those within 0.3 eV can differ, since a flatter band nearby can outweigh that state.", "The rest of the states lies in shells that aren't named, such as most elements' outer s, or in no orbital, as between the atoms. Most metals' empty p shells aren't projected on, so their neighbours' counts and shares take in part of that weight.", "The remaining notes are on the crystal's structure and ground state.", "In our tests on oxides, the gap in r²SCAN with a U missed measured ones by 0.5 eV on average, and was about as often too wide as too narrow.", "r²SCAN+U+rVV10 can choose the wrong magnetic order, or give one to a crystal that really has none."], "caution": "Some of these results are doubtful; see the notes after them.", "structure": {"cell": {"a": 5.989, "b": 8.63, "c": 10.998, "alpha": 68.26, "beta": 80.62, "gamma": 72.47}, "sites": [["Co", "1a", 0, 0, 0], ["Co", "2i", 0.0158, 0.3549, 0.3162], ["H", "2i", 0.2329, 0.5589, 0.1293], ["H", "2i", 0.3153, 0.8207, 0.601], ["H", "2i", 0.3035, 0.7785, 0.2826], ["H", "2i", 0.3135, 0.4023, 0.933], ["H", "2i", 0.3108, 0.0516, 0.8001], ["H", "2i", 0.3072, 0.0952, 0.5898], ["H", "2i", 0.3326, 0.5242, 0.2622], ["H", "2i", 0.3159, 0.7238, 0.4996], ["H", "2i", 0.3448, 0.1427, 0.9002], ["H", "2i", 0.4627, 0.3552, 0.6591], ["H", "2i", 0.4701, 0.7457, -0.0019], ["H", "2i", 0.4695, 0.0432, 0.3402], ["C", "2i", 0.061, 0.735, 0.8927], ["C", "2i", 0.0913, 0.4185, 0.5385], ["C", "2i", 0.1058, 0.1025, 0.1964], ["O", "2i", 0.1158, 0.6027, 0.8611], ["O", "2i", 0.1309, 0.7475, 0.9898], ["O", "2i", 0.1512, 0.4152, 0.6435], ["O", "2i", 0.1579, 0.9679, 0.1675], ["O", "2i", 0.1667, 0.3005, 0.4896], ["O", "2i", 0.1752, 0.1169, 0.2926], ["O", "2i", 0.2761, 0.7247, 0.5894], ["O", "2i", 0.2845, 0.4675, 0.2122], ["O", "2i", 0.2917, 0.0503, 0.8902], ["O", "2i", 0.3612, 0.9799, 0.6553], ["O", "2i", 0.3665, 0.6675, 0.3513], ["O", "2i", 0.3814, 0.2774, 0.9663]], "relaxed_in": "r²SCAN+U+rVV10 (U = 2.3 eV on Co)", "starting_structure": "a calculated one from the Materials Project"}, "values": {"filled_shells": {"Co 3d": {"electrons_per_atom": 7.2, "centre_eV": -1.88, "lower_mark_eV": -4.9, "upper_mark_eV": -0.1}, "H 1s": {"electrons_per_atom": 0.4, "centre_eV": -7.45, "lower_mark_eV": -8.4, "upper_mark_eV": -4.3}, "C 2p": {"electrons_per_atom": 1.9, "centre_eV": -6.94, "lower_mark_eV": -11.3, "upper_mark_eV": -3.1}, "O 2p": {"electrons_per_atom": 4.9, "centre_eV": -4.15, "lower_mark_eV": -8.0, "upper_mark_eV": -1.4}}, "shares_within_0.3_eV_of_the_valence_band_top_percent": {"Co 3d": 65, "O 2p": 32, "C 2p": 1, "the rest": 2}, "shares_within_0.3_eV_of_the_conduction_band_bottom_percent": {"O 2p": 47, "C 2p": 46, "H 1s": 2, "Co 3d": 1, "the rest": 5}, "shares_of_the_highest_filled_state_percent": {"Co 3d": 63, "O 2p": 32, "C 2p": 1, "H 1s": 1, "the rest": 2}, "shares_of_the_lowest_empty_state_percent": {"C 2p": 45, "O 2p": 44, "H 1s": 4, "the rest": 7}}, "ground_state": {"method": "r²SCAN+U+rVV10", "program": "our DFT code", "energy_above_hull_meV_per_atom": 29, "magnetic_order": "antiferromagnetic"}, "notes_on_the_results": {"notes": ["What a shell has below the lowest energy that is counted, as in the 2s bands of N, O and F, is left out, so its count can be short. That limit may run through a band here, so the marks and centres of C 2p may depend on it.", "The remaining notes are on the crystal's structure and ground state.", "The electrons with a U may settle in several states, and this is the lowest that a search found in this cell."]}, "run_times": {"this_property": ["Our DFT code, r²SCAN+U+rVV10 single point with density of states (114 atoms, 36 k-points, 252-point k-mesh for the density of states, spin-polarised): 17 min on 16 vCPUs (AMD EPYC)."]}}